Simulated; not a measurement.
{"formula": "Li2Ba2CeSe5", "space_group": "C2/m", "property": "electric field gradients and quadrupole couplings", "method": {"name": "r²SCAN+rVV10", "program": "dft", "known_error": "In our tests on 74 crystals, 83 quadrupole couplings of various elements lay typically 10% from the measured ones, and within 25% four times in five, though small ones can be far off."}, "notes": ["The gradients are for atoms at rest. Vzz is the tensor's principal value of largest size. A coupling is the size of eQVzz/h, for the isotope's tabulated quadrupole moment Q (Stone, IAEA, INDC(NDS)-0833, 2021). A site's number counts its element's sites in the structure's order.", "Spin–orbit coupling is left out, which can move the gradients at and beside Ce. In our tests it moved some heavy elements' by next to nothing, and Bi's in Bi₂Se₃ by over half.", "The remaining notes are on the crystal's structure and ground state.", "r²SCAN leaves the 4f electron of trivalent Ce at the Fermi level, which can make an insulator a metal. A partly filled 4f shell has several states in r²SCAN, and a calculation can end in one that is up to 0.1 eV per atom above the lowest."], "caution": "Some of these results are doubtful; see the notes after them.", "structure": {"cell": {"a": 14.129, "b": 4.354, "c": 10.048, "beta": 118.34}, "sites": [["Li", "4i", 0.4273, 0, 0.6765], ["Ba", "4i", 0.1713, 0, 0.7147], ["Ce", "2a", 0, 0, 0], ["Se", "2d", 0, 0.5, 0.5], ["Se", "4i", 0.1584, 0, 0.3039], ["Se", "4i", 0.3912, 0, 0.0641]], "relaxed_in": "r²SCAN+rVV10", "starting_structure": "a guess, made by putting other elements into another crystal's structure, and relaxing or resizing it with learned potentials"}, "values": {"sites": {"Li": {"Vzz_1e21_V_per_m2": 0.084, "asymmetry": 0.49, "Vzz_axis": "towards a neighbouring Se", "isotope": "7Li", "quadrupole_coupling_size_MHz": 0.081, "highest_NQR_line_MHz": 0.042}, "Ba": {"Vzz_1e21_V_per_m2": 7.13, "asymmetry": 0.28, "isotope": "137Ba", "quadrupole_coupling_size_MHz": 40.7, "highest_NQR_line_MHz": 20.6}, "Ce": {"Vzz_1e21_V_per_m2": -9.77, "asymmetry": 0.87}, "Se1": {"Vzz_1e21_V_per_m2": 1.9, "asymmetry": 0.98}, "Se2": {"Vzz_1e21_V_per_m2": 0.96, "asymmetry": 0.67}, "Se3": {"Vzz_1e21_V_per_m2": -1.81, "asymmetry": 0.13}}}, "ground_state": {"method": "r²SCAN+rVV10", "program": "dft", "energy_above_hull_meV_per_atom": 0, "magnetic_order": "none"}, "notes_on_the_results": {"notes": ["Where the asymmetry is near 1, Vzz's sign and axis say little.", "The remaining notes are on the crystal's structure and ground state.", "At its size, the gap in r²SCAN+rVV10 is typically 20 to 40% too narrow, by our tests, and can be under half the real one.", "Its Ce comes out tetravalent, with no moment, which is doubtful in a compound without N, O, F or Cl: in our tests Ce was trivalent in all 30 such compounds that had a gap and a measured structure, though most of their formulas ask for that. So the real crystal, if it exists, may have moments on Ce, and then a narrower gap or none, whatever the method's usual error."]}, "run_times": {"this_property": ["r²SCAN+rVV10 single point with electric field gradients (10 atoms, 144 k-points): 38 s on 16 vCPUs (Intel Xeon)."]}}